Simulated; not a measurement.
{"formula": "Ca2Co2O5", "space_group": "P2/c", "property": "effective masses", "method": {"name": "r²SCAN+U without spin–orbit coupling or phonons, as the bare bands' conductivity masses, averaged over each edge's carriers at 300 K", "program": "The DFT code and BoltzTraP2 26.3.1"}, "notes": ["A carrier's mass is the harmonic mean over directions.", "The distance to the next band is the least at one k-point, among the states within 0.1 eV of the edge.", "A density-of-states mass is that of one band with both spins which would hold as many carriers.", "The moments are held in their order, which a real crystal may have lost at 300 K. Another order, even of nearly the same energy, can halve or double a heavy mass.", "Values are capped at 50 mₑ. A heavier mass is only rough, and the interpolation's noise can make it far too light.", "These masses can depend strongly on the U, and with the same U two codes differed by a quarter in one of our tests. Real carriers in such a crystal may hop as small polarons, which are left out.", "Coordinates of k are in the reciprocal axes of the conventional cell.", "The remaining notes are on the crystal's structure and ground state.", "A non-collinear magnetic order, of which none was calculated, may be lower.", "In our tests on oxides, the gap in r²SCAN with a U missed measured ones by 0.5 eV on average, and was about as often too wide as too narrow.", "r²SCAN+U can choose the wrong magnetic order, or give one to a crystal that really has none."], "caution": "Some of these results are doubtful; see the notes after them.", "values": {"electron_mass_mₑ": 5.2, "electron_masses_by_direction_mₑ": {"along b": 4.5, "at 6° from a": 4.6, "at 6° from the normal to the ab plane": 7.7}, "electron_density_of_states_mass_mₑ": 4.5, "effective_density_of_conduction_states_at_300_K_per_cm3": 2.4e+20, "conduction_bottom_at": "near k = (0, 0.06, 0)", "distance_to_the_next_conduction_band_of_its_spin_eV": 0.0, "distance_to_the_conduction_bottom_of_the_other_spin_eV": 0.19, "hole_mass_mₑ": 0.61, "hole_masses_by_direction_mₑ": {"along b": 0.36, "along c": 0.47, "along a": "over 50"}, "hole_density_of_states_mass_mₑ": 0.71, "effective_density_of_valence_states_at_300_K_per_cm3": 1.5e+19, "valence_top_at": "zone-boundary point k = (0.5, 0, 0)", "distance_to_the_next_valence_band_of_its_spin_eV": 0.08, "distance_to_the_valence_top_of_the_other_spin_eV": 0.11}, "structure": {"cell": {"a": 14.811, "b": 5.333, "c": 11.049, "beta": 90.05}, "sites": [["Ca", "4g", 0.1086, 0.0202, 0.2403], ["Ca", "4g", 0.1092, 0.486, 0.0096], ["Ca", "4g", 0.3911, 0.0212, 0.2402], ["Ca", "4g", 0.3916, 0.4874, 0.0098], ["Co", "2a", 0, 0, 0], ["Co", "2d", 0.5, 0, 0], ["Co", "2e", 0, 0.5066, 0.25], ["Co", "2f", 0.5, 0.5104, 0.25], ["Co", "4g", 0.2501, 0.4466, 0.7793], ["Co", "4g", 0.2501, 0.0454, 0.4719], ["O", "4g", 0.0113, 0.2308, 0.8737], ["O", "4g", 0.0159, 0.2701, 0.3774], ["O", "4g", 0.1395, 0.4958, 0.2177], ["O", "4g", 0.1405, 0.0247, 0.0328], ["O", "4g", 0.2497, 0.0881, 0.8093], ["O", "4g", 0.2504, 0.4046, 0.4391], ["O", "4g", 0.3606, 0.4965, 0.2177], ["O", "4g", 0.3599, 0.025, 0.0321], ["O", "4g", 0.4844, 0.2639, 0.3754], ["O", "4g", 0.4888, 0.2317, 0.8726]], "relaxed_in": "r²SCAN+U (U = 2.3 eV on Co)", "starting_structure": "a calculated one from the Materials Project"}, "ground_state": {"method": "r²SCAN+U", "program": "dft", "energy_above_hull_meV_per_atom": 61, "magnetic_order": "ferrimagnetic", "kind_of_order_is_decided_in_this_method": false}, "notes_on_the_results": {"notes": ["Holes, whose edge lies at the zone-boundary point k = (0.5, 0, 0): 0.36 mₑ along b, 0.47 along c and over 18000 along a, with a harmonic mean of 0.61. Their density-of-states mass, that of one band with both spins which would hold as many carriers as all their valleys do, is 0.71 mₑ. At the edge's own wavevector, the next band of its spin lies 0.10 eV lower. Among the states within 0.1 eV of the edge, that vertical distance falls to about 0.08 eV. The other spin's edge lies about 0.11 eV lower.", "The gap of these bands, 1.06 eV, is well under HSE06's, 2.32, but HSE06 can overstate the gaps of such compounds, so either may be the nearer.", "The remaining notes are on the crystal's structure and ground state.", "The crystal's structure is within 0.1 Å of space group Pbcm.", "The magnetic order is undecided, since the runs disagree on how the lowest states rank. Its opposed Co moments are equal, as in an antiferromagnet, and it counts as ferrimagnetic only because no symmetry relates their sites."], "on_the_method": {"known_error": "We have no test on magnets or on bands as narrow as its electrons', whose masses depend strongly on the functional and the U, and whose real carriers often hop as small polarons."}}, "run_times": {"this_property": ["r²SCAN+U single point with band energies, 11 runs (72 atoms, 48 k-points, spin-polarised): from 76 s (bands at 2 k-points) to 7.5 min (bands at 160 k-points) on 16 vCPUs (AMD EPYC), summing to 57 min.", "BoltzTraP2, band interpolation and Boltzmann transport (72 atoms, 28 bands, 618 irreducible k-points): 16 s on 4 vCPUs (AMD EPYC).", "Together these used 15 vCPU-hours."]}}